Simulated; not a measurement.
{"formula": "RbBr", "space_group": "Pm-3m", "property": "Seebeck coefficient against doping and temperature", "of": {"carriers": "holes"}, "method": {"name": "Boltzmann equation at a constant relaxation time, on r²SCAN's bands with spin–orbit coupling and without rVV10", "program": "The DFT code and BoltzTraP2 26.3.1", "known_error": "In our only tests with gaps over 1 eV in r²SCAN, on three oxides and TiCoSb, whose gaps reach 2.2 eV, it fell short of all 14 measured coefficients, typically by a third."}, "notes": ["BoltzTraP2 interpolated the bands from 148 k-points that symmetry leaves distinct, and misses further points near the edges by about 1 meV.", "Each mass is that of one parabolic band with as many holes and the same conductivity or Seebeck coefficient.", "While one sign of carrier conducts, the coefficient depends on how the relaxation time changes with energy, and not on its length. The second set of values has scattering in proportion to the density of states, which in doped crystals missed measurements by more, nearly always falling short, and sometimes had the wrong sign.", "Doping only moves the Fermi level in the static crystal's bands, which is crude at 10²¹ per cm³. Phonon drag and polarons are left out, and whether the crystal can be so doped or so heated isn't calculated.", "The remaining notes are on the crystal's structure and ground state.", "The gap of a halide in r²SCAN+rVV10 is typically 25 to 35% too narrow, by our tests."], "caution": "Some of these results are doubtful; see the notes after them.", "values": {"net_doping_per_cm3": [1e+18, 1e+19, 1e+20, 1e+21], "seebeck_coefficient_microvolt_per_K": {"300 K": [745, 547, 352, 177], "600 K": [844, 646, 448, 254], "900 K": [880, 682, 484, 286]}, "seebeck_coefficient_with_scattering_by_density_of_states_microvolt_per_K": {"300 K": [648, 451, 258, 99], "600 K": [787, 589, 392, 212], "900 K": [859, 661, 464, 273]}, "conductivity_over_relaxation_time_1e18_per_ohm_m_s": {"300 K": [0.017, 0.17, 1.7, 15], "600 K": [0.013, 0.13, 1.3, 12], "900 K": [0.011, 0.11, 1.1, 11]}, "fermi_level_below_the_valence_band_top_eV": {"300 K": [-0.15, -0.09, -0.03, 0.04], "600 K": [-0.38, -0.26, -0.14, -0.01], "900 K": [-0.62, -0.44, -0.26, -0.08]}, "conductivity_mass_in_electron_masses": {"300 K": [1.6, 1.6, 1.7, 1.8], "600 K": [2.2, 2.2, 2.2, 2.3], "900 K": [2.5, 2.5, 2.5, 2.6]}, "seebeck_mass_in_electron_masses": {"300 K": [7.0, 7.0, 7.1, 7.9], "600 K": [7.5, 7.5, 7.5, 7.6], "900 K": [6.7, 6.7, 6.7, 6.6]}, "highest_power_factor_over_relaxation_time_1e10_W_per_m_K2_s": {"300 K": 49, "600 K": 80, "900 K": 88}, "doping_at_that_power_factor_per_cm3": {"300 K": 1e+21, "600 K": 1e+21, "900 K": 1e+21}, "seebeck_coefficient_at_that_power_factor_microvolt_per_K": {"300 K": 177, "600 K": 254, "900 K": 286}, "gap_of_these_bands_eV": 4.94}, "structure": {"cell": {"a": 4.076}, "sites": [["Rb", "1a", 0, 0, 0], ["Br", "1b", 0.5, 0.5, 0.5]], "relaxed_in": "r²SCAN+rVV10", "starting_structure": "a calculated one from the Materials Project"}, "ground_state": {"method": "r²SCAN+rVV10", "program": "dft", "energy_above_hull_meV_per_atom": 0, "magnetic_order": "none"}, "notes_on_the_results": {"notes": ["The bands have a gap of 4.94 eV, against a gap of 4.97 eV without spin–orbit coupling.", "Within 0.3 eV of their top, the valence bands have maxima at M (3 valleys) and at Γ (one valley, shared by 2 bands, 0.02 eV lower). Valleys with a barrier of under 15 meV between them count as one.", "The highest power factor is sought among the dopings of 10¹⁷ to 10²¹ per cm³ that give the coefficient the carriers' own sign, and leave the Fermi level within 0.5 eV of the gap. At 300, 600 and 900 K it is still rising at one of those limits."]}, "run_times": {"this_property": ["r²SCAN single point, 2 runs (2 atoms): 3 s (128 k-points) and 4 s (9×9×9 k-mesh) on 4 vCPUs (AMD EPYC).", "r²SCAN single point with band energies, 2 runs (2 atoms, 128 k-points): 4 s (bands at 12 k-points) and 5 s (bands at 49 k-points) on 4 vCPUs (AMD EPYC).", "r²SCAN+SOC single point with band energies, 3 runs (2 atoms, 128 k-points): from 5 s (bands at 35 k-points) to 9 s (bands at 116 k-points) on 4 vCPUs (Intel Xeon), summing to 22 s.", "BoltzTraP2, band interpolation and Boltzmann transport (2 atoms, 6 bands, 148 irreducible k-points): 6 s on 4 vCPUs (AMD EPYC).", "BoltzTraP2, band interpolation and search for valleys (2 atoms, 6 bands, 148 irreducible k-points): 3 s on 4 vCPUs (AMD EPYC).", "Together these used 3.1 vCPU-minutes."]}}